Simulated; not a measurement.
{"formula": "NiPd2Zn3", "space_group": "P4/mmm", "property": "surface energy and work function", "of": {"face": "(1 0 0)", "terminations": ["NiPd2, with 3 Zn at 1.42 Å beneath it as cut", "3 Zn, with NiPd2 at 1.42 Å beneath it as cut"]}, "method": {"name": "r²SCAN on a slab", "program": "dft", "known_error": "In our r²SCAN tests, work functions were 0.2 eV too low on average and up to 0.7 (37 faces of 16 crystals), and five elements' mean surface energies within 21% of measurement; compounds' are untested."}, "notes": ["The slab has no spin, so any moment that Ni would take up at the face is left out.", "The surface stress is rough: in our test on one face of a metal, it went from 0.8 to 1.9 N/m with the mesh and the thickness.", "The slab's two sides differ, so its energy and stress are their means, and any pair of numbers is in the order of the terminations.", "The slab is bare and stoichiometric. A learned potential (PET-OMat) chose its cut and starting positions, from which r²SCAN relaxed it, with its middle held. A reconstruction may have been missed, and no other thickness was tried."], "structure": {"cell": {"a": 2.847, "c": 9.735}, "sites": [["Ni", "1a", 0, 0, 0], ["Pd", "2g", 0, 0, 0.325], ["Zn", "1d", 0.5, 0.5, 0.5], ["Zn", "2h", 0.5, 0.5, 0.1504]], "relaxed_in": "r²SCAN", "starting_structure": "a calculated one from the Alexandria database", "slab": {"atoms": 24, "thickness_A": 11.4, "surface_cell": {"a": 2.85, "b": 9.73, "gamma": 90.0}}}, "values": {"mean_surface_energy_J_per_m2": 1.83, "work_function_eV": [4.42, 3.44], "mean_tensile_surface_stress_averaged_over_directions_N_per_m": 1.0, "outer_atoms_move_out_from_slab_middle_A": [{"Ni": -0.25, "Pd": -0.05}, {"Zn": -0.1}]}, "ground_state": {"method": "r²SCAN", "program": "dft", "energy_above_hull_meV_per_atom": 16, "magnetic_order": "none"}, "notes_on_the_results": {"notes": ["The cut breaks 28.9 Pd–Zn (2.63 to 2.64 Å), 14.4 Ni–Zn (2.49 Å), 10.8 Zn–Zn (2.85 Å), 7.2 Pd–Pd (2.85 Å) and 3.6 Ni–Ni (2.85 Å) bonds per nm², for the two new faces together.", "Another cut of this face gives 1.74 J/m²."]}, "run_times": {"this_property": ["The learned potential PET-OMat, first guess at the structure, which DFT may not use (6 atoms): 10 s on 4 vCPUs (Intel Xeon).", "The learned potential PET-OMat, screening and relaxations of candidate slabs, 3 runs (at most 96 atoms): from 33 s (1 face) to 3.6 min (14 faces) on 16 vCPUs (AMD EPYC), summing to 5.5 min.", "r²SCAN relaxation in a fixed cell, 5 runs (cell with vacuum): from 21 s (12 atoms, 169 k-points, 3 steps) to 65 s (48 atoms, 26 k-points, 3 steps) on 16 vCPUs (Intel Xeon), summing to 3.9 min.", "r²SCAN single point, 6 runs: from 24 s (12 atoms, 1,330 k-points) to 83 s (48 atoms, 57 k-points, cell with vacuum) on 16 vCPUs (Intel Xeon), summing to 5.4 min.", "r²SCAN single point, 4 runs: from 24 s (6 atoms, 2,527 k-points) to 74 s (6 atoms, 2,945 k-points) on 4 vCPUs (Intel Xeon), summing to 3.4 min.", "Together these used 4.2 vCPU-hours.", "These runs were for 5 cuts of its faces together."]}}